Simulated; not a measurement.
{"formula": "TiNiPtGa", "space_group": "I-4m2", "property": "electric field gradients and quadrupole couplings", "method": {"name": "r²SCAN", "program": "our DFT code", "known_error": "These runs use our DFT code's usual PAW data, as the ground state did."}, "notes": ["The gradients are for atoms at rest. Vzz is the tensor's principal value of largest size. A coupling is the size of eQVzz/h, for the isotope's tabulated quadrupole moment Q (Stone, IAEA, INDC(NDS)-0833, 2021).", "Spin–orbit coupling is left out, which can move the gradients at and beside Pt. In our tests it moved some heavy elements' by next to nothing, and Bi's in Bi₂Se₃ by over half.", "We haven't compared a gradient at Pt with measurement, so the known error doesn't cover it.", "The gradients are those of the magnetic state, whose order, uneven filling of the orbitals or slight distortion can give a site a gradient or an asymmetry that the structure's symmetry forbids. Where it makes a site's atoms differ, the largest is given. An NQR line leaves out the hyperfine field of that order, which would split it.", "The remaining notes are on the crystal's structure and ground state.", "r²SCAN can give a metal moments that are too large, or that the real one lacks, and can choose the wrong order."], "caution": "Some of these results are doubtful; see the notes after them.", "structure": {"cell": {"a": 3.955, "c": 7.087}, "sites": [["Ti", "2a", 0, 0, 0], ["Ni", "2c", 0, 0.5, 0.25], ["Pt", "2d", 0, 0.5, 0.75], ["Ga", "2b", 0, 0, 0.5]], "relaxed_in": "r²SCAN", "starting_structure": "a calculated one from the Alexandria database"}, "values": {"sites": {"Ti": {"Vzz_1e21_V_per_m2": 1.22, "asymmetry": 0.0, "isotope": "49Ti", "quadrupole_coupling_size_MHz": 7.27, "highest_NQR_line_MHz": 1.56}, "Ni": {"Vzz_1e21_V_per_m2": -4.29, "asymmetry": 0.0, "isotope": "61Ni", "quadrupole_coupling_size_MHz": 16.8, "highest_NQR_line_MHz": 8.39}, "Pt": {"Vzz_1e21_V_per_m2": -2.67, "asymmetry": 0.0, "Vzz_axis": "along c"}, "Ga": {"Vzz_1e21_V_per_m2": 4.17, "asymmetry": 0.0, "isotope": "69Ga", "quadrupole_coupling_size_MHz": 17.2, "highest_NQR_line_MHz": 8.62}}}, "ground_state": {"method": "r²SCAN", "program": "our DFT code", "energy_above_hull_meV_per_atom": 13, "magnetic_order": "ferromagnetic"}, "notes_on_the_results": {"notes": ["By Löwdin's projections in our DFT code, Pt's d orbitals hold 8.92 electrons, and dxy + dx²−y² − (dxz + dyz)/2 − dz² is −0.02, with z along the axis of Vzz. These counts move charge from anions to cations, so they compare only between sites with like neighbours, and to about 0.03 electron. A positive imbalance makes Vzz more positive, but uneven p orbitals, which aren't counted, often outweigh it.", "The gradient at Pt is what is left of large parts that cancel.", "The gradient at Ni is less sure than the known error says. In our repeats of gradients over 0.3 × 10²¹ V/m² that passed our other checks, our DFT code's and VASP's sizes differed by over a quarter at 17 of 48 sites of Ni, against 4% of the sites of most other elements.", "At Ti, Ni and Ga, a coarser mesh of k-points may change the gradient by up to a quarter, or by 0.04 × 10²¹ V/m² where it is small."]}, "run_times": {"this_property": ["Our DFT code, r²SCAN single point with electric field gradients (4 atoms, 18,432 k-points, spin-polarised): 74 s on 16 vCPUs (Intel Xeon).", "Our DFT code, r²SCAN single point with electric field gradients on a coarser k-mesh as a check (4 atoms, 7,776 k-points, spin-polarised): 4.3 min on 4 vCPUs (Intel Xeon).", "Our DFT code, r²SCAN single point (4 atoms, 3,888 k-points, spin-polarised): 2.2 min on 4 vCPUs (AMD EPYC).", "Together these used 46 vCPU-minutes."]}}